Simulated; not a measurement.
{"formula": "Li3Fe2GaO6", "space_group": "P-3m1", "property": "Bader charges", "method": {"name": "r²SCAN+U (U = 2.5 eV on Fe), with Bader's analysis of the density", "program": "our DFT code", "known_error": "In our tests on over 100 crystals, our DFT code's and VASP's mean charges of an element differed by 0.01 e in the median, and by about 0.3 e at most, in perchlorates, where our DFT code's match a calculation with all the electrons."}, "notes": ["A Bader charge is not an oxidation state: in a salt it's usually smaller, and in an alloy it also counts how the atoms share the space.", "Our own script averages the atoms' charges, and gives any maximum of the density on a bond between two like atoms of a non-metal or metalloid to those atoms.", "The remaining notes are on the crystal's structure and ground state.", "In our tests on oxides, the gap in r²SCAN with a U missed measured ones by 0.5 eV on average, and was about as often too wide as too narrow.", "r²SCAN+U can choose the wrong magnetic order, or give one to a crystal that really has none."], "structure": {"cell": {"a": 2.939, "c": 14.483}, "sites": [["Li", "1a", 0, 0, 0], ["Li", "2d", "1/3", "2/3", 0.3347], ["Fe", "2d", "1/3", "2/3", 0.8326], ["Ga", "1b", 0, 0, 0.5], ["O", "2c", 0, 0, 0.2449], ["O", "2d", "1/3", "2/3", 0.09], ["O", "2d", "1/3", "2/3", 0.5738]], "relaxed_in": "r²SCAN+U (U = 2.5 eV on Fe)", "starting_structure": "a calculated one, made by putting other elements into a structure from the Materials Project or the Crystallography Open Database and relaxing it with the learned potential PET-OMat"}, "values": {"mean_charges_e": {"Li": 0.9, "Fe": 1.87, "Ga": 1.95, "O": -1.4}, "mean_basin_volumes_Å3": {"Li": 3.0, "Fe": 7.4, "Ga": 7.0, "O": 12.9}}, "ground_state": {"method": "r²SCAN+U", "program": "our DFT code", "energy_above_hull_meV_per_atom": 32, "magnetic_order": "antiferromagnetic"}, "run_times": {"this_property": ["Our DFT code, r²SCAN+U single point with Bader charges (12 atoms, 441 k-points, spin-polarised): 64 s on 4 vCPUs (Intel Xeon)."]}}